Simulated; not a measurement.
{"property": "hyperfine couplings of a paramagnetic defect, as ESR and ENDOR would see them", "host": "silicon", "formula": "Si", "defect": "S on a site of Si next to an interstitial F", "symbol": "S_Si–F_i", "charge": 0, "spin_S": "1/2", "method": "Every coupling is calculated by DFT, and not measured, in the plane-wave PAW program VASP 6.6.1 (a patched build), with the tensors as in Szász, Hornos, Marsman and Gali (Phys. Rev. B 88, 075202). Each is under its method's name: the screened hybrid HSE06; DD-PBE0, an unscreened hybrid with a share of 1/ε∞ = 0.089 of exact exchange (with ε∞ from HSE06 in our DFT code); the meta-GGA r²SCAN; or the GGA PBEsol. With less exact exchange a trapped carrier tends to spread further. The cell has 216 sites, on r²SCAN's lattice from our DFT code, with the Γ point alone, a cutoff of 400 eV and the PAW files F, S_GW and Si_GW. The starting structure and the spin came from an earlier search over sites, shapes and spins, in r²SCAN and HSE06 in our DFT code. HSE06 relaxed it at that spin, aiming at forces under 0.05 eV/Å. Each method was then made self-consistent at that one structure and spin, from HSE06's orbitals. To show the one k-point's error, which is probably smaller in the hybrids, PBEsol was also run on a 2×2×2 Monkhorst–Pack mesh. The contact term includes VASP's perturbative term for the core's polarisation at F, which VASP finds with a GGA's potential in every method. It leaves out the frozen core's polarisation at S and Si. The calculation is scalar-relativistic, with no spin–orbit coupling, and so has no g shift and no orbital term. It has no vibrations either. Nuclear spins, moments and abundances are from EasySpin's table, after Stone (IAEA INDC(NDS)-0658 and 0650).", "lab_check": "For nuclei other than transition-metal guests' own, the method passed its check against 73 measured couplings of 45 centres: HSE06's median error in a coupling's size was 7%, with 65 within 30%. DD-PBE0's was 7%, r²SCAN's 10% and PBEsol's 19%. HSE06's median error in 16 measured quadrupole couplings' sizes was 8%, and 58 of 71 centres had the point group of their source's model. Signs weren't checked, and many of the measured values were read from abstracts or from others' tables. Another 8 measured centres have no finished calculation.", "known_error": "In tests in HSE06 on a few centres, the largest coupling of the atom with the most spin changed by up to 7% in a cell twice as large (5 centres, in SiC, AlN, Si₃N₄ and HfO₂), by up to 3% with a higher cutoff and finer grids (9 centres), and by under 1% when relaxed further (10). In the first two of those tests, weaker couplings changed by up to 11% and 6%. All of those were at the Γ point. For five more centres in smaller cells of InGaZnO₄, In₂O₃ and ZnO, three of them at a mean-value point, the higher cutoff and finer grids changed none by over 4%. In narrower gaps the spin reaches further, and the errors are larger: for Se⁺ in Si, in PBEsol, 512 sites on a mesh changed the nearest Si's coupling by about 20%, and a weaker one by over a factor of two. Each PAW file was tested on a few small radicals or free ions, against all-electron X2C in PySCF in the same functional, with the coupling's operator by our own code. Each isotope below has VASP's error in a for the worst test with s-like spin, and for the worst with pure p or d spin, whose a comes from polarisation alone, where there was such a test. Those errors are percentages of the all-electron HSE06 value, and a positive one lies on the side away from zero. With p or d spin, much of r²SCAN's and PBEsol's difference from HSE06 in a is this error in the core's treatment, so b and the atoms' spins compare the functionals more fairly. The field gradients weren't tested in that way. Quadrupole couplings of B, Zn, Ga, Ge and In may be somewhat off. Searching 61 defects again, with three times the random moves, found a lower state at 7 of their 183 stable charges (4%).", "definitions": "Couplings are for H = S·A·I, with the state's whole spin S, and include the sign of the isotope's magnetic moment. The isotropic part a is the contact term. The axial part b is half of the dipolar principal value of largest size, so an axial tensor has a + 2b along its axis and a − b across it. At g = 2, 28.0 MHz splits a line by 1 mT. Vzz is the electric field gradient's principal value of largest size, and η is |Vxx − Vyy|/|Vzz|. In the methods other than HSE06, b and Vzz are from the principal values whose axes lie nearest to HSE06's. An atom's spin is the net spin, in electrons, of all the space that is nearer to it than to any other atom, so a vacancy's is shared among its neighbours. The parts by angular momentum are those within its PAW sphere, which misses much of a diffuse orbital and can take in some of a neighbour's. Places are in Å from the defect's middle. They and the axes are in the Cartesian frame of the primitive cell below. A small v is a vacancy.", "notes": ["In HSE06 23% of the net spin lies on the half of the cell's atoms that are furthest from the defect and from its main spins, so its couplings probably depend on the cell's size.", "In PBEsol on the mesh a level is partly filled, or a filled one lies above an empty one, so there the state isn't a gapped ground state at this spin.", "In PBEsol the largest coupling of the atom with the most spin differs between the one k-point and the mesh by 27% of the larger, so the other methods' values may be rough too."], "structure_in_HSE06": {"in_words": "One F lies between the sites, with 1 Si at 1.62 Å. One S lies between the sites, with 3 Si at 2.31 Å and 1 F at 2.47 Å. A 4-fold site of Si is empty, 1.25 Å from the F and 1.23 Å from the S. Those two atoms are 2.47 Å apart.", "atoms_as_element_x_y_z_spin": ["F -0.65 -0.86 0.62 0.02", "S 0.67 0.79 -0.66 0.03", "Si -1.65 -1.61 1.65 0.02", "Si 1.45 1.54 1.38 0.07", "Si -1.36 1.54 -1.44 0.07", "Si 1.44 -1.25 -1.43 0.06", "Si -2.88 -2.79 0.08 0.01", "Si -0.07 -2.78 2.89 0.01", "Si 2.79 2.88 0.01 0.00", "Si 0.00 2.88 -2.78 0.00", "Si 2.79 0.09 -2.78 0.00", "Si -2.81 0.03 2.82 0.01"]}, "spin_on_all_atoms_by_element": {"HSE06": {"F": 0.02, "S": 0.03, "Si": 0.95}, "DD-PBE0": {"F": 0.02, "S": 0.03, "Si": 0.95}, "r²SCAN": {"F": 0.02, "S": 0.03, "Si": 0.95}, "PBEsol": {"F": 0.02, "S": 0.03, "Si": 0.95}, "PBEsol on the mesh": {"F": 0.01, "S": 0.03, "Si": 0.96}}, "isotopes": {"³³S": {"I": "3/2", "γ/2π_MHz/T": 3.272, "Q_barn": -0.0678, "natural_abundance_percent": 0.76, "tests_on_radicals": {"with s-like spin": {"all_electron_a_in_HSE06_MHz": 230, "VASP's_error_percent": {"HSE06": 1, "r²SCAN": -3, "PBEsol": 3}}, "with pure p spin": {"all_electron_a_in_HSE06_MHz": 34.3, "VASP's_error_percent": {"HSE06": -1, "r²SCAN": -18, "PBEsol": 18}}, "VASP's_error_in_b_in_HSE06_percent": 0}}, "¹⁹F": {"I": "1/2", "γ/2π_MHz/T": 40.078, "natural_abundance_percent": 100.0, "tests_on_radicals": {"with s-like spin": {"all_electron_a_in_HSE06_MHz": 999, "VASP's_error_percent": {"HSE06": -1, "r²SCAN": 7, "PBEsol": 0}}, "with pure p spin": {"all_electron_a_in_HSE06_MHz": 153, "VASP's_error_percent": {"HSE06": 32, "r²SCAN": 205, "PBEsol": 59}}, "VASP's_error_in_b_in_HSE06_percent": 1}}, "²⁹Si": {"I": "1/2", "γ/2π_MHz/T": -8.465, "natural_abundance_percent": 4.6832, "tests_on_radicals": {"with s-like spin": {"all_electron_a_in_HSE06_MHz": -416, "VASP's_error_percent": {"HSE06": 1, "r²SCAN": -5, "PBEsol": 2}}, "with pure p spin": {"all_electron_a_in_HSE06_MHz": -145, "VASP's_error_percent": {"HSE06": 3, "r²SCAN": -15, "PBEsol": 8}}, "VASP's_error_in_b_in_HSE06_percent": -1}}}, "about_the_shells": "No symmetry was imposed on the runs. The approximate point group has those of the crystal's operations that keep the nearby atoms within 0.07 Å (0.2 Å in a flexible network, if its bonds match), and the main spins and their couplings within 15%, in HSE06 or on a mesh if one was run. Spins and tensors are averaged over it, since the supercell and its k-point often have less symmetry than the defect. Where they split like nuclei by more than that, the group found is too low. A shell is the nuclei of one element that lie about as far from the defect's middle and whose principal values match within about 5% of the largest, by symmetry or by chance. Its values are their mean, and its place, neighbours and axis are those of one of them. Only the defect's own atoms, those with the most spin and the most strongly coupled are given, and none that lies nearly as close to the defect's image in the next cell. The values are for one frozen structure, whose spin can be gathered on fewer atoms than ESR finds. A real centre that hops or tunnels between like distortions shows their average, and one on another of the host's sites may differ.", "approximate_point_group": "Cs", "shells": [{"nucleus": "³³S", "count": 1, "role": "the defect's own", "place_Å": "0.67 0.79 -0.66", "from_the_nearest_atom_with_the_most_spin_Å": 2.31, "neighbours": "3 Si at 2.31 Å and 1 F at 2.47 Å", "spin_on_each_atom": {"HSE06": 0.033, "DD-PBE0": 0.034, "r²SCAN": 0.033, "PBEsol": 0.033, "PBEsol on the mesh": 0.032}, "spin_in_its_sphere_in_HSE06": {"s": 0.019, "p": 0.009, "d": 0.001}, "isotropic_a_MHz": {"HSE06": 104, "DD-PBE0": 94.6, "r²SCAN": 99.7, "PBEsol": 78.9, "PBEsol on the mesh": 67.1}, "axial_b_MHz": {"HSE06": 3.5, "DD-PBE0": 3.22, "r²SCAN": 3.63, "PBEsol": 2.72, "PBEsol on the mesh": 2.54}, "principal_values_in_HSE06_MHz": [111, 101, 100], "axis_of_b_in_HSE06": "0.58 0.58 -0.58", "quadrupole_coupling_eQVzz/h_MHz": {"HSE06": 25.5, "DD-PBE0": 24.1, "r²SCAN": 24.6, "PBEsol": 22.1, "PBEsol on the mesh": 23.2}, "η_in_HSE06": 0.02}, {"nucleus": "¹⁹F", "count": 1, "role": "the defect's own", "caution": "Some of these results are doubtful; see the notes after them.", "place_Å": "-0.65 -0.86 0.62", "from_the_nearest_atom_with_the_most_spin_Å": 3.24, "neighbours": "1 Si at 1.62 Å", "spin_on_each_atom": {"HSE06": 0.017, "DD-PBE0": 0.017, "r²SCAN": 0.017, "PBEsol": 0.016, "PBEsol on the mesh": 0.012}, "isotropic_a_MHz": {"HSE06": 37.1, "DD-PBE0": 36.6, "r²SCAN": 38.3, "PBEsol": 36.5, "PBEsol on the mesh": 21.0}, "core's_part_of_a_in_HSE06_MHz": 0.2, "axial_b_MHz": {"HSE06": 2.79, "DD-PBE0": 3.03, "r²SCAN": 2.41, "PBEsol": 3.5, "PBEsol on the mesh": 2.7}, "principal_values_in_HSE06_MHz": [42.7, 34.6, 34.0], "axis_of_b_in_HSE06": "0.44 0.78 -0.44", "notes_on_the_results": {"caution": ["Between the one k-point and the mesh, PBEsol differs by over a third in this shell's largest hyperfine coupling, so every method is rough there."]}}, {"nucleus": "²⁹Si", "count": 2, "place_Å": "5.40 0.07 5.47", "from_the_nearest_atom_with_the_most_spin_Å": 5.88, "neighbours": "4 Si at 2.36 to 2.37 Å", "spin_on_each_atom": {"HSE06": 0.007, "DD-PBE0": 0.007, "r²SCAN": 0.007, "PBEsol": 0.006, "PBEsol on the mesh": 0.007}, "spin_in_its_sphere_in_HSE06": {"s": 0.002, "p": 0.001}, "isotropic_a_MHz": {"HSE06": -22.5, "DD-PBE0": -21.5, "r²SCAN": -20.8, "PBEsol": -21.4, "PBEsol on the mesh": -16.8}, "axial_b_MHz": {"HSE06": -0.32, "DD-PBE0": -0.3, "r²SCAN": -0.36, "PBEsol": -0.25, "PBEsol on the mesh": -0.28}, "principal_values_in_HSE06_MHz": [-23.1, -22.2, -22.1], "axis_of_b_in_HSE06": "-0.34 0.82 -0.45"}, {"nucleus": "²⁹Si", "count": 1, "place_Å": "-1.65 -1.61 1.65", "from_the_nearest_atom_with_the_most_spin_Å": 4.42, "neighbours": "1 F at 1.62 Å and 3 Si at 2.32 to 2.33 Å", "spin_on_each_atom": {"HSE06": 0.02, "DD-PBE0": 0.021, "r²SCAN": 0.021, "PBEsol": 0.022, "PBEsol on the mesh": 0.017}, "spin_in_its_sphere_in_HSE06": {"s": 0.002, "p": 0.003, "d": 0.001}, "isotropic_a_MHz": {"HSE06": -18.6, "DD-PBE0": -17.8, "r²SCAN": -20.5, "PBEsol": -16.7, "PBEsol on the mesh": -13.7}, "axial_b_MHz": {"HSE06": -1.58, "DD-PBE0": -1.59, "r²SCAN": -1.83, "PBEsol": -1.51, "PBEsol on the mesh": -1.09}, "principal_values_in_HSE06_MHz": [-21.8, -17.1, -17.0], "axis_of_b_in_HSE06": "0.61 0.51 -0.61"}, {"nucleus": "²⁹Si", "count": 3, "place_Å": "-0.02 5.50 5.47", "from_the_nearest_atom_with_the_most_spin_Å": 5.88, "neighbours": "4 Si at 2.36 to 2.37 Å", "spin_on_each_atom": {"HSE06": 0.006, "DD-PBE0": 0.006, "r²SCAN": 0.007, "PBEsol": 0.006, "PBEsol on the mesh": 0.007}, "spin_in_its_sphere_in_HSE06": {"s": 0.002, "p": 0.001}, "isotropic_a_MHz": {"HSE06": -20.3, "DD-PBE0": -19.5, "r²SCAN": -18.8, "PBEsol": -19.6, "PBEsol on the mesh": -16.0}, "axial_b_MHz": {"HSE06": -0.3, "DD-PBE0": -0.3, "r²SCAN": -0.34, "PBEsol": -0.25, "PBEsol on the mesh": -0.26}, "principal_values_in_HSE06_MHz": [-20.9, -20.0, -19.9], "axis_of_b_in_HSE06": "0.80 -0.40 -0.45"}, {"nucleus": "²⁹Si", "count": 2, "role": "the one with the most spin in HSE06", "place_Å": "-1.36 1.54 -1.44", "neighbours": "1 S at 2.31 Å and 3 Si at 2.33 to 2.36 Å", "spin_on_each_atom": {"HSE06": 0.067, "DD-PBE0": 0.063, "r²SCAN": 0.068, "PBEsol": 0.053, "PBEsol on the mesh": 0.048}, "spin_in_its_sphere_in_HSE06": {"s": 0.001, "p": 0.019, "d": 0.001}, "isotropic_a_MHz": {"HSE06": -7.82, "DD-PBE0": -5.94, "r²SCAN": -12.9, "PBEsol": -4.58, "PBEsol on the mesh": -11.8}, "axial_b_MHz": {"HSE06": -6.41, "DD-PBE0": -6.2, "r²SCAN": -6.85, "PBEsol": -5.22, "PBEsol on the mesh": -4.47}, "principal_values_in_HSE06_MHz": [-20.6, -1.47, -1.35], "axis_of_b_in_HSE06": "0.60 -0.58 0.55"}, {"nucleus": "²⁹Si", "count": 1, "place_Å": "-0.03 -5.36 -5.39", "from_the_nearest_atom_with_the_most_spin_Å": 8.06, "neighbours": "4 Si at 2.36 to 2.37 Å", "spin_on_each_atom": {"HSE06": 0.006, "DD-PBE0": 0.006, "r²SCAN": 0.007, "PBEsol": 0.006, "PBEsol on the mesh": 0.007}, "spin_in_its_sphere_in_HSE06": {"s": 0.002, "p": 0.001}, "isotropic_a_MHz": {"HSE06": -19.8, "DD-PBE0": -19.3, "r²SCAN": -18.5, "PBEsol": -19.7, "PBEsol on the mesh": -15.5}, "axial_b_MHz": {"HSE06": -0.28, "DD-PBE0": -0.28, "r²SCAN": -0.33, "PBEsol": -0.24, "PBEsol on the mesh": -0.23}, "principal_values_in_HSE06_MHz": [-20.4, -19.6, -19.5], "axis_of_b_in_HSE06": "0.82 0.48 0.31"}, {"nucleus": "²⁹Si", "count": 1, "place_Å": "1.44 -1.25 -1.43", "from_the_nearest_atom_with_the_most_spin_Å": 3.96, "neighbours": "1 S at 2.31 Å and 3 Si at 2.33 to 2.36 Å", "spin_on_each_atom": {"HSE06": 0.058, "DD-PBE0": 0.056, "r²SCAN": 0.06, "PBEsol": 0.048, "PBEsol on the mesh": 0.043}, "spin_in_its_sphere_in_HSE06": {"s": 0.001, "p": 0.017, "d": 0.001}, "isotropic_a_MHz": {"HSE06": -7.23, "DD-PBE0": -5.79, "r²SCAN": -11.9, "PBEsol": -4.68, "PBEsol on the mesh": -12.6}, "axial_b_MHz": {"HSE06": -5.57, "DD-PBE0": -5.43, "r²SCAN": -5.95, "PBEsol": -4.62, "PBEsol on the mesh": -3.89}, "principal_values_in_HSE06_MHz": [-18.4, -1.7, -1.63], "axis_of_b_in_HSE06": "-0.56 0.62 0.56"}], "agreement_between_methods": {"about": "Each is against HSE06. The overlap is 1 − Σ|s − s′|/Σ(|s| + |s′|) over all atoms, and is 1 where their spins are the same. The counts and the mean are over the shells above that have a principal value of 5 MHz or more in HSE06, and the mean is of the changes' sizes, in the principal value whose axis lies nearest to that of HSE06's largest.", "DD-PBE0": {"overlap_of_the_atoms'_spins": 0.98, "shells_with_the_same_sign_of_a": "8 of 8", "same_strongest_shell": true, "mean_change_in_the_largest_principal_value_percent": 6}, "r²SCAN": {"overlap_of_the_atoms'_spins": 0.98, "shells_with_the_same_sign_of_a": "8 of 8", "same_strongest_shell": true, "mean_change_in_the_largest_principal_value_percent": 12}, "PBEsol": {"overlap_of_the_atoms'_spins": 0.95, "shells_with_the_same_sign_of_a": "8 of 8", "same_strongest_shell": true, "mean_change_in_the_largest_principal_value_percent": 12}}, "host_crystal": {"space_group": "Fd-3m", "primitive_cell_Å": ["0.0000 2.7221 -2.7221", "-2.7221 -2.7221 0.0000", "0.0000 2.7221 2.7221"], "supercell_matrix": [[-3, -6, -3], [-3, 0, 3], [-3, 0, -3]], "nearest_image_Å": 16.3}, "run_times": ["a rough start in PBEsol or PBEsol+U, an HSE06 relaxation, and the couplings in HSE06 and then in the three other methods, and in PBEsol on a mesh, in VASP (217 atoms): 6,506 s on 32 vCPUs (AMD EPYC)."]}